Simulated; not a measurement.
{"formula": "C11H9NO4", "space_group": "P-1", "property": "relaxed structure and formation energy", "method": {"name": "r²SCAN+rVV10", "program": "dft", "known_error": "On molecular and organic crystals with hydrogen in our tests, none with a Hubbard U, it put 14 formation energies 0.1 eV per atom below their measured enthalpies, and made volumes 5% too small, on average. Its competing phases and elements may have used any of our builds. Put on one zero, their energies agreed within 0.13 meV per atom in nine of ten, but about one magnetic run in fifty ended in another state."}, "notes": ["The hull is built from a list of measured and predicted phases of these elements, in the same method. Most of those were relaxed by a learned potential and then loosely by DFT, which in a few left the potential's cell as it was.", "The formation energy leaves out zero-point energy, which matters with so much hydrogen, and in our tests those of compounds rich in N–H bonds lay 0.06 to 0.19 eV per atom below their measured enthalpies.", "The cohesive energy is relative to free atoms, and not to free molecules.", "An organic compound can lie far above the hull and still keep, since its bonds change only over high barriers.", "The groups are judged by their atoms' distances, and leave out bonds to metals.", "A label such as C1 counts that element's sites, in the structure's order.", "The formation energy is relative to graphite, H₂ molecules, O₂ molecules and N₂ molecules.", "Our list of phases has no other structure of this formula, so none was compared.", "In a crystal of molecules, the gap in r²SCAN+rVV10 was typically 35 to 45% narrower than by G₀W₀ in our tests."], "structure": {"cell": {"a": 5.333, "b": 9.663, "c": 9.537, "alpha": 73.06, "beta": 77.23, "gamma": 81.7}, "sites": [["C", "2i", 0.0226, 0.1249, 0.2519], ["C", "2i", 0.0557, 0.373, 0.7994], ["C", "2i", 0.0406, 0.863, 0.2646], ["C", "2i", 0.0568, 0.9891, 0.7839], ["C", "2i", 0.0844, 0.2167, 0.8023], ["C", "2i", 0.2069, 0.0926, 0.3414], ["C", "2i", 0.1967, 0.5774, 0.1148], ["C", "2i", 0.2228, 0.8338, 0.36], ["C", "2i", 0.2446, 0.1165, 0.8844], ["C", "2i", 0.3007, 0.949, 0.3956], ["C", "2i", 0.3396, 0.688, 0.4209], ["H", "2i", 0.0577, 0.7648, 0.7891], ["H", "2i", 0.0809, 0.4464, 0.6871], ["H", "2i", 0.2062, 0.3937, 0.8511], ["H", "2i", 0.2755, 0.1787, 0.3707], ["H", "2i", 0.3058, 0.8859, 0.9326], ["H", "2i", 0.3675, 0.1357, 0.9515], ["H", "2i", 0.3986, 0.4046, 0.0798], ["H", "2i", 0.4429, 0.9236, 0.4662], ["H", "2i", 0.4584, 0.4276, 0.4359], ["O", "2i", 0.2351, 0.4354, 0.1432], ["O", "2i", 0.3275, 0.5831, 0.3732], ["O", "2i", 0.3481, 0.6595, 0.0221], ["O", "2i", 0.4602, 0.675, 0.5314], ["N", "2i", 0.23, 0.9812, 0.873]], "relaxed_in": "r²SCAN+rVV10", "before_relaxation": {"source": "a measured one from the Crystallography Open Database", "space_group": "P-1", "cell": {"a": 5.457, "b": 9.823, "c": 9.94, "alpha": 73.9, "beta": 78.57, "gamma": 80.4}, "sites": [["C", "2i", 0.0225, 0.1237, 0.2518], ["C", "2i", 0.0422, 0.3706, 0.8019], ["C", "2i", 0.0473, 0.8649, 0.2619], ["C", "2i", 0.0522, 0.9889, 0.7855], ["C", "2i", 0.0741, 0.2145, 0.8048], ["C", "2i", 0.201, 0.0919, 0.3395], ["C", "2i", 0.2015, 0.579, 0.1138], ["C", "2i", 0.2262, 0.8356, 0.3564], ["C", "2i", 0.2343, 0.1156, 0.884], ["C", "2i", 0.298, 0.9492, 0.3928], ["C", "2i", 0.3429, 0.6895, 0.4177], ["H", "2i", 0.0467, 0.7826, 0.782], ["H", "2i", 0.0509, 0.426, 0.704], ["H", "2i", 0.1816, 0.3894, 0.8385], ["H", "2i", 0.2576, 0.1648, 0.3637], ["H", "2i", 0.3103, 0.9047, 0.9134], ["H", "2i", 0.3362, 0.1374, 0.938], ["H", "2i", 0.3745, 0.4144, 0.0921], ["H", "2i", 0.4143, 0.9297, 0.4546], ["H", "2i", 0.468, 0.4036, 0.452], ["O", "2i", 0.2407, 0.438, 0.139], ["O", "2i", 0.3314, 0.5856, 0.3745], ["O", "2i", 0.3456, 0.6571, 0.0279], ["O", "2i", 0.466, 0.6786, 0.5226], ["N", "2i", 0.224, 0.9813, 0.8728]]}}, "values": {"formation_energy_eV_per_atom": -0.371, "energy_above_hull_meV_per_atom": 176, "cohesive_energy_eV_per_atom": 5.25, "band_gap_eV": 2.34, "gap_is_direct": true, "least_direct_gap_eV": 2.34, "density_g_per_cm3": 1.59, "volume_Å3_per_atom": 9.14, "magnetic_order": "none", "covalent_groups_of_non_metals_per_formula_unit": {"C11H9NO4": 1}, "dimensions_of_bonding": 0, "is_polar": false, "nearest_neighbours_Å": {"H–N": 1.01, "H–O": 1.01, "C–H": 1.08, "C–O": 1.23, "C–N": 1.36, "C–C": 1.38}, "neighbours": {"C1, C6 and C10": "1 H at 1.08 Å and 2 C at 1.39 Å (C–C–C 118 to 123°)", "C2": "2 H at 1.09 and 1.10 Å (106° apart) and 2 C at 1.49 and 1.51 Å (C–C–C 115°)", "C3, C5 and C8": "3 C at 1.38 to 1.49 Å", "C4": "1 N at 1.37 Å and 2 C at 1.39 and 1.43 Å", "C7 and C11": "2 O at 1.23 to 1.32 Å (122 to 123° apart) and 1 C at 1.46 to 1.51 Å", "C9": "1 H at 1.08 Å, 1 N at 1.36 Å and 1 C at 1.38 Å (N–C–C 111°)", "H1, H2, H3, H4, H6 and H8": "1 C at 1.08 to 1.10 Å", "H5": "1 N at 1.01 Å, facing 1 O at 2.10 Å (N–H···O 156°)", "H7 and H9": "1 O at 1.01 Å, facing 1 O at 1.57 to 1.64 Å (O–H···O 175°)", "O1 and O4": "1 H at 1.01 Å and 1 C at 1.31 to 1.32 Å", "O2 and O3": "1 C at 1.23 to 1.24 Å", "N": "1 H at 1.01 Å and 2 C at 1.36 and 1.37 Å (C–N–C 109°)"}, "lowest_mixture_of_other_formulas": [{"formula": "C", "share_of_atoms": 0.42}, {"formula": "(NH4)2CO3·H2O", "space_group": "Pnma", "share_of_atoms": 0.34, "formation_energy_eV_per_atom": -0.855, "structure_is_from": "OQMD"}, {"formula": "H2O", "space_group": "R-3", "share_of_atoms": 0.24, "formation_energy_eV_per_atom": -1.067, "structure_is_from": "the Materials Project"}], "energy_above_that_mixture_meV_per_atom": 176}, "measured": ["Measured at an unlisted temperature: a = 5.457 Å, b = 9.823 Å, c = 9.940 Å, α = 73.90°, β = 78.57° and γ = 80.40° (Mao, Acta Crystallographica E, 2012; COD 2233167). The relaxed volume is 8.3% smaller. In the measured cell, the relaxed fractional coordinates put every atom but H within 0.09 Å of its measured place, and every H within 0.28 Å. A measured place of H is often rough, above all where it was found with X-rays, which hardly see H and put it too near the atom that it is bonded to."], "notes_on_the_results": {"notes": ["DFT reaches this structure both by itself and after a learned potential has taken the relaxation's first steps. No distortion of lower symmetry was looked for, except any that an order of spins or orbitals brings, so the crystal may be unstable against one.", "Its volume ends 8% smaller than in the measured structure from which it began. The calculation leaves out thermal and zero-point expansion.", "The strongest bonds, judged by their lengths, form separate C₁₁H₉O₄N groups, and the shortest contact between those is H–O at 1.57 Å. Between atoms other than H it is O–O at 2.58 Å.", "No moments survive from a start with parallel spins.", "The band gap is direct, at the zone-boundary point k = (0.5, 0, 0). Here k is in the reciprocal axes of the conventional cell."]}, "run_times": {"relaxation_and_ground_state": ["The learned potential PET-MAD, first guess at the structure, which DFT may not use (50 atoms): 51 s on 4 vCPUs (AMD EPYC).", "r²SCAN+rVV10 single point, 2 runs (50 atoms, 24 k-points, spin-polarised): 19 s each on 16 vCPUs (Intel Xeon).", "r²SCAN+rVV10 relaxation, 5 runs (50 atoms): from 17 s (24 k-points, 2 steps) to 63 s (24 k-points, 14 steps) on 16 vCPUs (Intel Xeon), summing to 2.5 min.", "r²SCAN+rVV10 single point with band energies, 2 runs (50 atoms, 24 k-points): 10 s (bands at 15 k-points) and 23 s (bands at 68 k-points) on 16 vCPUs (Intel Xeon).", "Together these used 62 vCPU-minutes."]}}